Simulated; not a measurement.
{"material": "amorphous AlN", "nominal_atomic_percent": {"Al": 50.0, "N": 50.0}, "how_its_cells_were_made": "The learned potential PET-MAD-S 1.6 cooled 6 melts of about 100 atoms (starting temperature 3400 to 3800 K) at 75 to 83 K/ps, with its pressure corrected to DFT's, to 45% of their starting temperature, and then to 300 K in a few ps. VASP, in r²SCAN+rVV10 without spin, then relaxed each glass's atoms and volume at 0 K. Springs kept the hot anions from pairing. So fast a quench leaves more disorder than a real glass has, and the composition may really crystallise or unmix.", "cell": "Number 1 of 6. One cell's values scatter about the glass's.", "atoms_in_the_cell": {"Al": 50, "N": 50}, "structure": {"method": "A learned potential's quench, last relaxed in r²SCAN+rVV10 by our DFT code.", "cubic_cell_side_angstrom": 10.309, "positions_angstrom": {"Al": [[4.79, 3.62, 2.54], [3.06, 6.81, 6.23], [9.14, 0.28, 6.85], [7.99, 0.65, 4.15], [8.81, 4.41, 7.56], [5.04, 6.06, 0.68], [0.89, 7.05, 0.6], [7.12, 5.61, 2.4], [2.2, 5.3, 8.23], [4.5, 6.14, 3.83], [10.04, 4.87, 2.33], [3.32, 0.38, 9.7], [0.73, 3.38, 10.14], [6.18, 1.53, 8.61], [1.26, 4.74, 5.31], [4.6, 0.88, 2.1], [5.82, 1.32, 5.76], [10.07, 1.77, 1.86], [4.83, 7.14, 7.97], [6.74, 9.41, 7.93], [10.03, 7.04, 6.86], [5.88, 8.98, 10.17], [1.66, 2.17, 7.63], [9.2, 8.36, 9.09], [3.35, 8.28, 1.85], [3.95, 9.99, 7.38], [9.08, 7.87, 1.71], [0.95, 7.41, 3.7], [8.29, 8.03, 4.14], [7.19, 1.02, 1.1], [2.3, 2.04, 2.17], [2.42, 5.15, 2.37], [0.46, 10.03, 3.99], [6.5, 3.41, 0.1], [7.44, 6.51, 6.92], [2.93, 7.86, 9.4], [5.96, 8.63, 2.68], [3.37, 3.1, 4.93], [9.19, 2.01, 9.19], [0.93, 10.09, 0.71], [3.64, 3.28, 10.08], [1.53, 9.29, 7.01], [5.14, 4.15, 7.5], [3.43, 9.28, 4.57], [8.58, 5.5, 9.99], [6.33, 3.82, 5.24], [5.69, 8.67, 5.47], [10.2, 2.38, 5.81], [7.45, 2.85, 2.98], [9.07, 5.23, 4.66]], "N": [[4.79, 7.46, 9.77], [6.93, 4.7, 6.89], [9.86, 8.55, 3.31], [9.37, 3.92, 9.31], [3.87, 4.59, 1.16], [2.13, 3.52, 8.91], [7.51, 7.4, 2.55], [8.82, 6.42, 8.26], [9.61, 0.72, 5.07], [7.17, 0.68, 7.1], [8.62, 6.84, 5.52], [3.74, 2.28, 3.29], [1.08, 0.66, 2.49], [8.43, 4.39, 3.07], [1.97, 7.04, 2.17], [3.17, 8.27, 7.55], [6.83, 5.22, 0.51], [2.41, 0.51, 7.94], [0.19, 1.51, 0.09], [3.98, 5.59, 7.46], [10.04, 8.9, 7.44], [4.86, 2.96, 6.08], [10.05, 1.72, 7.57], [4.83, 7.11, 2.21], [6.98, 2.16, 4.61], [1.74, 2.88, 5.82], [3.03, 4.92, 4.19], [4.01, 9.61, 2.92], [10.14, 8.63, 0.37], [7.55, 8.92, 9.44], [1.66, 8.98, 5.06], [6.0, 9.99, 1.37], [6.23, 7.88, 7.04], [7.49, 1.87, 9.82], [2.61, 9.23, 0.28], [5.22, 3.14, 9.05], [6.98, 9.34, 4.32], [1.03, 3.61, 1.74], [5.84, 4.81, 3.66], [4.26, 7.54, 4.99], [0.39, 5.64, 3.89], [9.65, 6.13, 1.06], [5.09, 10.27, 8.84], [8.43, 1.33, 2.43], [4.63, 10.2, 5.74], [1.36, 6.09, 6.63], [3.4, 1.65, 0.68], [9.62, 4.1, 5.95], [6.08, 2.54, 1.73], [1.83, 6.46, 9.54]]}}, "density": {"method": "The volume that VASP's r²SCAN+rVV10 gave after the learned potential's quench.", "known_error": "It was 4% from the measured density (root mean square) in 45 oxide glasses and dense films.", "g_per_cm3": 3.11}, "thermal_conductivity": {"method": "Calculated by the harmonic theory of Allen and Feldman, in r²SCAN+rVV10 without spin, by our plane-wave PAW DFT code. That relaxed the cell's atoms again at its volume, to 0.003 eV/Å, and found its force constants by perturbation theory, at 500 eV and Γ. They were interpolated to 4×4×4 wavevectors, with the long-ranged forces of the Born charges. A mode's diffusivity sums its couplings to the others by the heat flux, and we gave that sum's delta function a Gaussian's standard deviation of 1.7 meV, which is four spacings of the lower half of the modes. The modes have Bose–Einstein statistics, and the structure is frozen at every temperature. Anharmonicity, the long free paths of sound waves, any electrons' heat and a film's interfaces are left out.", "known_error": "It usually reads low, and it failed its check on films. For about 55 bulk oxide glasses at room temperature, it gave a median 0.8 of the measured value, and 0.65 to 1.1 for eight in ten. About a quarter of those were measured as diffusivities, which we multiplied by our own heat capacities. For 19 oxide and nitride films the median was 0.8 too, but that range was 0.5 to 1.6, and it predicted the changes between one laboratory's films no better than assuming none. In–Zn and In–Ga–Zn oxides read 0.45 to 0.75, and no oxide of Hf or Zr could be checked. Other temperatures are nearly unchecked, and the cold values can be much lower still, as Si₃N₄'s was at 100 K.", "cautions": ["Some of these results are doubtful; see the notes after them."], "at_300_k_w_per_m_k": 1.68, "along_x_y_and_z_at_300_k_w_per_m_k": [1.71, 1.66, 1.67], "by_temperature_w_per_m_k": {"100 K": 0.627, "150 K": 1.02, "200 K": 1.31, "250 K": 1.52, "300 K": 1.68, "400 K": 1.88, "500 K": 1.99, "600 K": 2.06}, "notes_on_the_results": {"cautions": ["In this cell, halving or doubling the Gaussian changes the value at 300 K by 12%.", "In this cell, halving or doubling the Gaussian changes the value at 100 K by 26%."]}}, "dielectric_response": {"method": "Perturbation theory in r²SCAN+rVV10 by our DFT code, on a shifted 2×2×2 mesh, with the ions' part from the harmonic modes at Γ. One soft mode can dominate that part in a cell.", "known_error": "These weren't themselves checked against measurements. In 356 oxide cells both constants were a median 2% above those of a method in VASP, whose static constant erred by about 25% against measured oxides. That one was 1.6 to 1.8 times too high for five of nine films with much La or Zr, and only 0.4 to 0.6 of the four highest measured constants, those of Nb₂O₅, SrTa₂O₆, LaLuO₃ and a bismuth borate.", "electronic_dielectric_constant": 4.43, "static_dielectric_constant": 10.5, "mean_born_charges_e": {"Al": 2.61, "N": -2.61}}, "run_times": ["r²SCAN+rVV10 relaxation, perturbation theory with a field and Allen–Feldman sums in our DFT code (100 atoms): 323 s on 16 vCPUs (AMD EPYC)."]}